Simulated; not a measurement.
{"formula": "Ti4Nb3", "space_group": "I4/mmm", "property": "plasma frequency and Fermi velocity", "method": {"name": "r²SCAN", "program": "The DFT code and BoltzTraP2 26.3.1", "known_error": "In our tests on 28 metals, its plasma frequencies missed the measured ones by 13% in the median and were mostly too high, most of all in the magnets Fe and FeSn, at 1.7 and 2.6 times the measured."}, "notes": ["BoltzTraP2 interpolated the bands from 983 irreducible k-points. The sums over the Fermi surface are at 300 K, without spin–orbit coupling. The plasma frequency is Drude's, unscreened. All electrons are taken to have one mean free path λ, which isn't calculated. Correlations that make electrons heavier are left out.", "These are the figures of the magnetic order that is given, and can change much with that order.", "The remaining notes are on the crystal's structure and ground state.", "r²SCAN can give a metal moments that are too large, or that the real one lacks, and can choose the wrong order."], "caution": "The crystal's structure or ground state is in some doubt; see the notes after the results.", "structure": {"cell": {"a": 3.291, "c": 22.861}, "sites": [["Ti", "4e", 0, 0, 0.1444], ["Ti", "4e", 0, 0, 0.4311], ["Nb", "2a", 0, 0, 0], ["Nb", "4e", 0, 0, 0.2838]], "relaxed_in": "r²SCAN", "starting_structure": "a calculated one from the Alexandria database"}, "values": {"plasma_frequency_eV": 4.15, "rms_fermi_velocity_1e5_m_per_s": 3.12, "resistivity_times_mean_free_path_1e-16_ohm_m2": 9.56, "lowest_plasma_frequency_eV": 2.1, "highest_plasma_frequency_eV": 4.86, "resistivity_times_mean_free_path_along_best_axis_1e-16_ohm_m2": 6.99, "resistivity_times_mean_free_path_along_worst_axis_1e-16_ohm_m2": 36.3}, "ground_state": {"method": "r²SCAN", "program": "dft", "energy_above_hull_meV_per_atom": 48, "magnetic_order": "antiferromagnetic"}, "notes_on_the_results": {"notes": ["The plasma frequency is 4.86 eV in the ab plane and 2.10 along c, with a root mean square of 4.15. On their own k-mesh, these sums have 1.20 states per eV and atom at the Fermi level.", "The resistivity times λ is 6.99 × 10⁻¹⁶ Ω m² in the ab plane and 36.3 along c, with a harmonic mean of 9.56.", "The remaining notes are on the crystal's structure and ground state.", "In its magnetic order, a distortion strains the crystal by up to 0.2%, which is averaged out in the structure that is given."]}, "run_times": {"this_property": ["r²SCAN single point with band energies, 8 runs (14 atoms, 432 k-points, spin-polarised): from 51 s (bands at 492 k-points) to 2.0 min (bands at 491 k-points) on 16 vCPUs, summing to 11 min.", "BoltzTraP2, band interpolation and Boltzmann transport, 4 runs (14 atoms, 32 bands): from 5 s (68 irreducible k-points) to 15 s (983 irreducible k-points) on 4 vCPUs (Intel Xeon), summing to 32 s.", "Together these used 2.9 vCPU-hours."]}}